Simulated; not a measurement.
{"formula": "Th2Se5", "space_group": "Pbcn", "property": "self-trapping of a carrier as a small polaron", "of": {"carrier": "electron"}, "method": {"name": "r²SCAN supercell at one k-point, searched from several distortions in PBEsol, with the carrier's self-interaction avoided by taking its energy from an orbital of the distorted, neutral cell and its forces from a run with a twentieth of it", "program": "VASP 6.6.1, with our DFT code for the permittivities", "known_error": "In 34 cases in oxides and halides, of which only three were free holes, it agreed with measurement on whether a carrier traps itself."}, "notes": ["The values leave out spin–orbit coupling."], "caution": "Some of these results are doubtful; see the notes after them.", "values": {"trapping_energy_eV": 0.0}, "structure": {"cell": {"a": 8.029, "b": 10.722, "c": 8.041}, "sites": [["Th", "8d", 0.262, 0.1471, -0.0129], ["Se", "4c", 0, 0.7496, 0.25], ["Se", "8d", 0.11, 0.1021, 0.3596], ["Se", "8d", 0.1325, 0.3927, 0.1162]], "relaxed_in": "r²SCAN", "starting_structure": "a measured one from the Crystallography Open Database"}, "ground_state": {"method": "r²SCAN", "program": "our DFT code", "energy_above_hull_meV_per_atom": 0, "magnetic_order": "none"}, "notes_on_the_results": {"notes": ["The supercell has 56 atoms, and its images lie 11.4 Å apart. In that cell, at one mean-value k-point, away from Γ, VASP relaxed one starting distortion with PBEsol, in which it never bound the electron, and then that one with r²SCAN. In r²SCAN, at that k-point, the undistorted cell's lowest empty orbital is 54% on Th and 46% on Se, counting only what lies within spheres about the atoms, which would miss much of it if it is s-like.", "No self-trapped electron was found. From the likeliest starting structure it spread too far to count as localised in both functionals, even when the forces that it exerts on the atoms were artificially increased. So the trapping energy is given as 0. A large polaron, wider than the cell, isn't ruled out.", "A starting distortion around a single atom was calculated for Th, and for no other element. Much of the conduction-band bottom lies on Th, whose 5f levels r²SCAN puts too low, so the result is less certain than usual.", "The remaining notes are on the crystal's structure and ground state.", "At its size, the gap in r²SCAN is typically 20 to 40% too narrow, by our tests, and can be under half the real one."]}, "run_times": {"this_property": ["Our DFT code, r²SCAN single point (28 atoms, 3×3×3 k-mesh): 20 s on 4 vCPUs (Intel Xeon).", "Our DFT code, r²SCAN single point (28 atoms, 72 k-points): 17 s on 16 vCPUs (AMD EPYC).", "Our DFT code, r²SCAN DFPT Γ-point phonons, permittivity and Born charges with their ground state (28 atoms, 36 k-points, 800-point k-mesh for the field's response in a reduced basis): 44 min on 32 vCPUs (Intel Xeon).", "pydefect, finite-size charge corrections, 2 runs: 2 to 4 s each on 4 vCPUs (AMD EPYC)."]}}